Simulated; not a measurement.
{"formula": "Cu2Al2TeSe3", "space_group": "C2", "property": "doping limits", "method": {"name": "r²SCAN supercells of the charged native defects, at one k-point, corrected for their size, and set against HSE06's band edges", "program": "VASP 6.6.1, with our DFT code for the band edges and the permittivity, and pydefect 0.10.1 for the correction", "known_error": "Where two crystals' limits differed by 0.75 eV or more, the one with the lower value had reached the higher measured carrier density in 26 of 26 p-type pairs, mostly against three oxides, and 36 of 47 n-type ones, and in wide gaps the limits can be too hopeful by 0.7 eV or more."}, "notes": ["The limits are from vacancies of Cu, Al, Te and Se; interstitial Cu, Al, Te and Se; the antisites Se on Cu, Se on Al, Te on Cu, Te on Al, Cu on Se, Cu on Te, Al on Se, Al on Te, Al on Cu and Cu on Al. Net charges are in brackets, with any spin. With its electrons paired, each is taken at its usual charges, or, if it has none, at growing charges of both signs, up to one that is too great for it, and beyond 4 only as far as its ions' full charges lead. Unpaired electrons are tried where one of those states has a level for them. A listed state needn't be the defect's stable one anywhere in the gap, and at a high charge may include carriers that the host traps beside it. The supercell has 48 atoms, and its images lie 10.7 Å apart. There, at one mean-value k-point, away from Γ, VASP relaxed 112 defect structures with PBEsol, and then, with r²SCAN, each defect's best at each charge that it held. A relaxation stops, often at its first step in the second functional, once it is predicted to gain under 4 meV more in the first or 8 meV in the second, and that gain is counted. One that runs out of steps may have up to 50 meV left. The size correction (after Kumagai and Oba) uses a static permittivity of 9.1 to 9.6 by axis.", "A limit is the Fermi level at which the first of these native defects costs nothing, and says nothing of whether a dopant dissolves or is shallow.", "The remaining notes are on the crystal's structure and ground state.", "r²SCAN puts Cu's and Ag's filled d levels too high, so such a compound's gap is typically 0.6 to 1.1 eV too narrow, and can close."], "caution": "Some of these results are doubtful; see the notes after them.", "values": {"host_band_gap_eV": 2.09, "p_type_limit_above_valence_band_eV": 0.03, "n_type_limit_below_conduction_band_eV": 1.05, "growth_for_these_limits": "the best for each doping"}, "structure": {"cell": {"a": 12.59, "b": 5.707, "c": 5.71, "beta": 116.33}, "sites": [["Cu", "4c", 0.1308, 0, 0.8678], ["Al", "4c", 0.1294, 0.5241, 0.3908], ["Te", "2a", 0, 0.2559, 0], ["Se", "2b", 0, 0.7636, 0.5], ["Se", "4c", 0.25, 0.2647, 0.746]], "relaxed_in": "r²SCAN", "starting_structure": "a calculated one from the Open Quantum Materials Database"}, "ground_state": {"method": "r²SCAN", "program": "our DFT code", "energy_above_hull_meV_per_atom": 16, "magnetic_order": "none"}, "notes_on_the_results": {"notes": ["Aligned by the mean electrostatic potential, HSE06's valence-band top lies 0.64 eV below r²SCAN's, and its conduction-band bottom 0.06 eV above r²SCAN's, whose gap is 1.38 eV with the supercell's settings. These values leave out spin–orbit coupling, which narrows the ground state's gap by 0.04 eV. The chemical potentials are bounded by the crystal's competing phases, calculated in our DFT code with r²SCAN at 0 K. Any lower form of its own formula is ignored. These energies put the crystal 16 meV per atom above its competing phases of other formulas, which is within the functional's error, so it is taken as level with them, which narrows the chemical potentials' range or fixes them.", "p-type limit: 0.03 eV, counted from the valence-band top into the gap. With the Fermi level there, Al on Cu (2+) costs nothing. By HSE06's edges that is too near the edge to tell whether p-type doping is hindered. This is with chemical potentials, counted from the elements at 0 K, of −0.14 eV for Cu, −1.47 eV for Al, −0.05 eV for Te and −0.70 eV for Se, in equilibrium with solid CuAlSe₂ from the Materials Project, solid CuAlTe₂ from the Materials Project, solid CuTe from our own calculations and solid Al₂TeSe₂ (structure by analogy). The limit depends on how stable solid CuTe really is, for which only a predicted structure was used.", "In that growth, with the Fermi level at the valence-band top, the formation energies, in the order in which the donors would pin it, are −0.05 eV for Al on Cu (2+), 0.63 eV for interstitial Cu (+), 2.19 eV for interstitial Al (3+), 2.20 eV for Te on Cu (3+), 1.68 eV for the Se vacancy (2+), 1.69 eV for the Te vacancy (2+), 2.47 eV for interstitial Al (2+, spin 1/2), 3.77 eV for Al on Te (3+), 2.61 eV for Te on Cu (2+, spin 1/2), 1.46 eV for Al on Cu (+, spin 1/2), 4.58 eV for Al on Se (3+), 1.55 eV for Te on Al (+), 1.89 eV for Te on Cu (+), 3.87 eV for Al on Te (2+, spin 1/2), 3.91 eV for Al on Se (2+, spin 1/2), 2.20 eV for Cu on Se (+), 2.24 eV for Se on Cu (+), 2.37 eV for Se on Al (+), 2.47 eV for Cu on Te (+), 2.79 eV for the Te vacancy (+, spin 1/2), 3.00 eV for the Se vacancy (+, spin 1/2), 3.54 eV for Al on Se (+) and 3.81 eV for Al on Te (+). Where a defect costs more at a greater charge, by these energies it never takes that charge with the Fermi level in the gap. Al on Cu (2+) has 3 Se at 2.43 Å and 1 Te at 2.58 Å, where Cu had 3 Se at 2.44 Å and 1 Te at 2.55 Å.", "n-type limit: 1.05 eV, counted from the conduction-band bottom into the gap. With the Fermi level there, the Cu vacancy (−) costs nothing. This is with chemical potentials, counted from the elements at 0 K, of 0.00 eV for Cu, −1.33 eV for Al, −0.18 eV for Te and −0.84 eV for Se, in equilibrium with elemental Cu, solid CuAlSe₂ from the Materials Project, solid CuAlTe₂ from the Materials Project and solid CuTe from our own calculations.", "In that growth, with the Fermi level at the conduction-band bottom, the formation energies, in the order in which the acceptors would pin it, are −1.05 eV for the Cu vacancy (−), −1.22 eV for Cu on Al (2−), −0.52 eV for Cu on Al (−, spin 1/2), −0.80 eV for the Al vacancy (3−), 0.25 eV for the Al vacancy (2−, spin 1/2), 1.52 eV for the Se vacancy (2−), 2.77 eV for Cu on Se (3−), 1.87 eV for the Te vacancy (2−), 3.74 eV for Cu on Se (4−, spin 1/2), 2.03 eV for interstitial Se (2−), 3.42 eV for Cu on Te (3−), 4.57 eV for Cu on Te (4−, spin 1/2), 2.61 eV for Cu on Se (2−, spin 1/2), 2.91 eV for Cu on Te (2−, spin 1/2), 3.02 eV for interstitial Te (2−), 4.92 eV for Al on Se (3−), 5.00 eV for Al on Te (3−), 1.69 eV for the Se vacancy (−, spin 1/2), 1.85 eV for Cu on Se (−), 2.05 eV for the Te vacancy (−, spin 1/2), 4.12 eV for Al on Se (2−, spin 1/2), 4.23 eV for Al on Te (2−, spin 1/2), 2.20 eV for interstitial Se (−, spin 1/2), 2.86 eV for Cu on Te (−), 3.20 eV for interstitial Te (−, spin 1/2), 3.93 eV for Al on Se (−) and 4.04 eV for Al on Te (−, spin 1). Where a defect costs more at a greater charge, by these energies it never takes that charge with the Fermi level in the gap. Around the Cu vacancy (−), its 3 nearest Se (at first 2.44 Å away) move about 0.05 Å inwards, and its nearest Te (at first 2.55 Å away) moves about 0.2 Å inwards.", "Se on Cu (3+), Se on Cu (2+), Se on Al (3+), Se on Al (2+), Te on Al (3+), Te on Al (2+), Cu on Se (3+), Cu on Se (2+), Cu on Te (3+), Cu on Te (2+), Al on Se (5+), Al on Se (4+), Al on Te (5+) and Al on Te (4+) are left out, since each doesn't hold that charge here, and takes electrons from the valence band or from distant atoms. Whether a defect holds a charge was tested only in PBEsol or r²SCAN, so a state that is left out might be held with the Fermi level between r²SCAN's band edge and HSE06's. The p-type limit lies beyond r²SCAN's own band edge, so such a state could pin the Fermi level sooner. A hole or an electron in a wide orbital that is made of a band's own states is taken to move with that band's edge from r²SCAN to HSE06. The formation energies above include that change, which is 0.64 eV for Te on Cu (2+, spin 1/2), 1.28 eV for Al on Se (3+), 0.64 eV for Al on Se (2+, spin 1/2), 0.64 eV for the Al vacancy (2−, spin 1/2), 0.06 eV for Cu on Se (2−, spin 1/2) and 0.06 eV for Cu on Te (2−, spin 1/2)."]}, "run_times": {"this_property": ["Our DFT code, r²SCAN single point (8 atoms, 48 k-points): 7 s on 4 vCPUs (Intel Xeon 6975P-C).", "Our DFT code, HSE06 single point with band energies (8 atoms, 75 k-points, bands at 2 k-points): 97 s on 16 vCPUs (AMD EPYC).", "Our DFT code, r²SCAN single point with band energies (8 atoms, 5×5×5 k-mesh, bands at 4 k-points): 20 s on 4 vCPUs (AMD EPYC).", "Our DFT code, r²SCAN DFPT Γ-point phonons, permittivity and Born charges with their ground state (8 atoms, 128 k-points, further k-points of its own for the field's response): 79 s on 16 vCPUs (AMD EPYC).", "pydefect, finite-size charge corrections, 164 runs: 1 to 4 s each on 4 vCPUs, summing to 6.6 min.", "Its runs, timed or not, include those on the perfect crystal, and any on an element, but not those behind its hull of competing phases."]}}